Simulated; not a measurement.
{"formula": "Mn6Zn2CN", "space_group": "P4/mmm", "property": "magnetic ground state among collinear orders", "method": {"name": "r²SCAN", "program": "dft", "known_error": "On metals of V to Ni other than oxides and halides in our tests, it told rightly whether a magnet has a net moment or is an antiferromagnet in 82 of 96, made strong magnets' net moments 14% too large on average, and gave moments to 13 of 22 that have no magnetic order. Its competing phases and elements may have used any of our builds. Put on one zero, their energies agreed within 0.13 meV per atom in nine of ten, but about one magnetic run in fifty ended in another state."}, "notes": ["The moments are spins alone, and a site's is that within a sphere whose radius is about 0.4 of its atom's shortest bond.", "A label such as Mn1 counts that element's sites, in the structure's order.", "The polarisation is averaged over about 0.1 eV.", "Moments that are too large can reverse the polarisation's sign, as they do in iron.", "In our tests r²SCAN made most magnetic metals' net moments too large, a few by over half. A weak moment can be several times too large, and even a large one may not be real.", "r²SCAN's large moments on Mn made several metals' volumes over 5% too large in our tests."], "caution": "Some of these results are doubtful; see the notes after them.", "values": {"magnetic_order": "ferrimagnetic", "kind_of_order_is_decided_in_this_method": false, "net_moment_μB_per_formula_unit": 5.83, "magnetisation_T": 0.54, "site_moments_μB": {"Mn1": -3.27, "Mn2": 3.01, "Mn3": 3.02, "Zn": -0.06, "C": -0.23, "N": 0.03}, "spin_polarisation_at_fermi_level_percent": 15, "list_of_orders": [{"order": "the ground state's order (spins opposed in none of the Mn2–Mn3 pairs at 2.80 Å, none of the Mn1–Mn1 pairs at 2.80 Å, all of the Mn1–Mn3 pairs at 2.81 Å, none of the bridged Mn1–Mn1 pairs at 3.96 Å and none of the Mn3–Mn3 pairs at 3.99 Å)", "energy_meV_per_magnetic_atom": -11.5}, {"order": "spins opposed in none of the Mn2–Mn3 pairs at 2.80 Å, none of the Mn1–Mn1 pairs at 2.80 Å, half of the Mn1–Mn3 pairs at 2.81 Å, none of the bridged Mn1–Mn1 pairs at 3.96 Å and all of the Mn3–Mn3 pairs at 3.99 Å", "energy_meV_per_magnetic_atom": -10.7}, {"order": "parallel spins", "energy_meV_per_magnetic_atom": 0}, {"order": "spins opposed in half of the Mn2–Mn3 pairs at 2.80 Å, half of the Mn1–Mn1 pairs at 2.80 Å, half of the Mn1–Mn3 pairs at 2.81 Å, all of the bridged Mn1–Mn1 pairs at 3.96 Å and all of the Mn3–Mn3 pairs at 3.99 Å", "energy_meV_per_magnetic_atom": 72}]}, "structure": {"cell": {"a": 3.991, "c": 7.864}, "sites": [["Mn", "2e", 0, 0.5, 0.5], ["Mn", "2f", 0, 0.5, 0], ["Mn", "2g", 0, 0, 0.2505], ["Zn", "2h", 0.5, 0.5, 0.2379], ["C", "1a", 0, 0, 0], ["N", "1b", 0, 0, 0.5]], "relaxed_in": "r²SCAN", "starting_structure": "a calculated one from the Materials Project"}, "ground_state": {"method": "r²SCAN", "program": "dft", "energy_above_hull_meV_per_atom": 0}, "notes_on_the_results": {"notes": ["By their coarse meshes of k-points, the list's energies can be several meV off.", "The magnetic order is undecided, since the lowest states are too close to rank with confidence. One of them has opposed spins and no net moment, and the values are for another. Spins are opposed in all of the Mn1–Mn3 pairs at 2.80 Å and in none of the Mn2–Mn3 pairs at 2.80 Å. The pairs that N bridges at over 140° are Mn–N–Mn at 3.92 Å (180°) and 3.99 Å (180°), all parallel.", "This is the lowest state found from 27 collinear starts. The list's distances and energies, per Mn, are from rougher runs with fewer k-points, on the structure relaxed from parallel spins. With the two compared states relaxed and with the full k-points, this state lies 18.1 meV per Mn below parallel spins. The list leaves out further states, from +6.7 up."]}}